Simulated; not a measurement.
{"material": "amorphous Si₃₆As₂₄Te₄₀", "nominal_atomic_percent": {"As": 24.0, "Si": 36.0, "Te": 40.0}, "how_its_cells_were_made": "A learned potential (a NEP) cooled 6 melts of about 100 atoms (starting temperature 1200 K) at 0.7 K/ps, under 0.3 GPa, and another, PET-MAD, annealed them. VASP, in r²SCAN+rVV10 without spin, then relaxed each glass's atoms and volume at 0 K. The melts were cooled under a load, which was chosen to bring six trial glasses near their measured densities. So fast a quench leaves more disorder than a real glass has, and the composition may really crystallise or unmix.", "cell": "Number 1 of 6. One cell's values scatter about the glass's.", "atoms_in_the_cell": {"As": 24, "Si": 36, "Te": 40}, "structure": {"method": "A learned potential's quench, last relaxed in r²SCAN+rVV10 by our DFT code.", "cubic_cell_side_angstrom": 14.583, "positions_angstrom": {"As": [[12.61, 0.98, 7.69], [1.16, 5.17, 9.14], [3.53, 4.7, 6.26], [13.0, 7.84, 13.61], [5.86, 6.85, 14.11], [2.86, 1.66, 11.79], [7.3, 4.08, 6.99], [4.4, 6.68, 7.48], [2.41, 8.46, 14.5], [13.78, 0.74, 12.84], [10.56, 5.99, 8.78], [2.73, 13.34, 13.83], [8.52, 4.49, 0.32], [4.04, 5.55, 13.16], [10.37, 13.9, 3.33], [12.26, 4.2, 8.56], [13.75, 12.13, 3.45], [6.99, 12.67, 13.99], [9.78, 12.93, 7.05], [13.71, 13.27, 1.23], [1.58, 1.73, 7.84], [9.03, 2.73, 1.95], [3.87, 10.0, 9.2], [1.32, 11.67, 12.75]], "Si": [[1.36, 0.78, 3.3], [4.43, 6.83, 11.27], [2.96, 6.71, 9.42], [13.6, 7.16, 1.27], [4.37, 9.19, 11.36], [10.9, 2.68, 7.31], [2.81, 3.66, 8.29], [10.67, 10.89, 7.96], [8.28, 1.03, 0.42], [9.21, 5.45, 6.87], [3.15, 0.34, 6.7], [4.46, 7.97, 1.03], [3.88, 14.1, 11.86], [12.07, 2.79, 10.44], [12.04, 13.48, 6.65], [3.22, 10.21, 13.15], [6.18, 14.24, 12.38], [12.54, 13.92, 4.41], [11.3, 12.93, 1.29], [3.89, 6.87, 3.04], [1.52, 10.06, 1.45], [1.66, 6.16, 3.11], [1.22, 1.08, 10.09], [9.81, 6.39, 1.1], [6.02, 13.09, 8.72], [5.99, 5.24, 8.61], [10.34, 9.01, 6.58], [5.36, 10.97, 13.96], [14.53, 11.27, 0.14], [9.58, 12.09, 4.82], [12.63, 10.18, 13.83], [6.75, 5.71, 1.39], [1.29, 13.07, 3.8], [1.47, 0.81, 13.62], [11.91, 1.85, 13.91], [14.22, 2.41, 11.17]], "Te": [[5.21, 4.68, 3.1], [8.18, 7.7, 6.45], [1.07, 5.2, 5.4], [12.53, 11.26, 11.53], [11.68, 6.56, 2.73], [6.81, 2.0, 13.18], [1.54, 8.85, 9.43], [12.18, 7.43, 7.27], [0.85, 4.59, 11.72], [3.68, 8.61, 4.74], [13.13, 11.4, 7.59], [10.57, 4.03, 5.2], [0.5, 5.13, 1.06], [3.46, 1.5, 4.48], [6.69, 10.0, 12.01], [3.03, 11.76, 2.57], [8.66, 2.3, 8.48], [1.86, 12.77, 6.26], [2.21, 1.96, 1.18], [10.29, 14.33, 13.85], [6.91, 6.68, 10.44], [3.57, 12.79, 9.62], [4.75, 3.41, 9.86], [8.15, 7.43, 2.61], [5.81, 10.02, 1.64], [7.04, 11.67, 4.82], [10.56, 10.61, 0.66], [7.72, 13.74, 10.45], [0.4, 8.45, 3.19], [10.18, 10.2, 10.36], [11.64, 2.54, 1.72], [6.87, 13.97, 1.7], [10.82, 9.94, 4.29], [13.81, 1.56, 4.46], [6.86, 10.99, 7.5], [10.41, 7.4, 13.42], [5.67, 0.39, 7.11], [11.21, 0.47, 9.85], [10.86, 3.62, 12.46], [0.36, 13.38, 10.02]]}}, "density": {"method": "The volume that VASP's r²SCAN+rVV10 gave after the learned potential's quench.", "known_error": "It was about 4% under the measured density in 32 chalcogenide glasses and films.", "g_per_cm3": 4.24}, "thermal_conductivity": {"method": "Calculated by the harmonic theory of Allen and Feldman, in r²SCAN+rVV10 without spin, by our plane-wave PAW DFT code. That relaxed the cell's atoms again at its volume, to 0.003 eV/Å, and found its force constants by perturbation theory, at 300 eV and Γ. They were interpolated to 4×4×4 wavevectors. The long-ranged forces of the Born charges are left out in this cell, where the filled and empty levels at that k-point, which may be a defect's, lie within 0.5 eV, and the levels there are smeared by 0.05 eV. A mode's diffusivity sums its couplings to the others by the heat flux, and we gave that sum's delta function a Gaussian's standard deviation of 0.46 meV, which is four spacings of the lower half of the modes. The modes have Bose–Einstein statistics, and the structure is frozen at every temperature. Anharmonicity, the long free paths of sound waves, any electrons' heat and a film's interfaces are left out.", "known_error": "It usually reads low, and it failed its check on changes. For about 35 chalcogenide glasses and films at room temperature, it gave a median of about 0.75 of the measured value, and 0.6 to 1.15 for eight in ten. Most bulk selenides read about 0.7, as did Ge₂Sb₂Te₅, the best-measured film, while one laboratory's films and two Te-rich glasses mostly read high. It followed the changes among bulk Ge–Ga–Se glasses, but among like tellurides it did worse than assuming none. Other temperatures are unchecked, and many such glasses soften or crystallise below 600 K.", "at_300_k_w_per_m_k": 0.137, "along_x_y_and_z_at_300_k_w_per_m_k": [0.135, 0.142, 0.136], "by_temperature_w_per_m_k": {"100 K": 0.121, "150 K": 0.129, "200 K": 0.134, "250 K": 0.136, "300 K": 0.137, "400 K": 0.139, "500 K": 0.14, "600 K": 0.14}}, "run_times": ["r²SCAN+rVV10 relaxation, perturbation theory and Allen–Feldman sums in our DFT code (100 atoms): 755 s on 16 vCPUs (AMD EPYC)."]}